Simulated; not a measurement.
{"formula": "Rb2Co3S4", "space_group": "Ibam", "property": "band gap", "method": {"name": "HSE06, without phonons or spin–orbit coupling", "program": "dft", "known_error": "In our tests on 44 magnetic insulators of 3d metals, HSE06 missed the measured gap, mostly an edge of absorption, by 0.7 eV on average, and was usually too wide."}, "notes": ["Whether the gap is direct is judged in the zone of the magnetic cell, which is twice as large as the crystal's primitive cell and folds its bands.", "HSE06 can open a false gap in a magnetic chalcogenide, pnictide or intermetallic compound of V, Cr, Fe, Co or Ni that is really a metal, or make a real gap far too wide: in one of our tests three times the measured one.", "Excitations within a partly filled d shell can absorb light far below this gap.", "The remaining notes are on the crystal's structure and ground state.", "r²SCAN's large moments can open a gap in a chalcogenide or pnictide of Fe, Co or Ni that is really a metal, as FeSe is, though a real gap may also be over twice as wide.", "r²SCAN can choose the wrong magnetic order, or give one to a crystal that really has none."], "caution": "The crystal's structure or ground state is in some doubt; see the notes after the results.", "structure": {"cell": {"a": 5.568, "b": 11.051, "c": 13.331}, "sites": [["Rb", "8j", 0.2339, 0.3786, 0], ["Co", "4a", 0, 0, 0.25], ["Co", "8g", 0, 0.2656, 0.25], ["S", "16k", 0.2242, 0.1314, 0.1557]], "relaxed_in": "r²SCAN", "starting_structure": "a calculated one from the Materials Project"}, "values": {"band_gap_eV": 2.61, "gap_type": "indirect", "least_direct_gap_eV": 2.82}, "ground_state": {"method": "r²SCAN", "program": "dft", "energy_above_hull_meV_per_atom": 0, "band_gap_eV": 0.96, "magnetic_order": "antiferromagnetic"}, "notes_on_the_results": {"notes": ["The remaining notes are on the crystal's structure and ground state.", "Learned potentials relaxed some other structures of this formula and put them higher, and DFT didn't calculate them, so one may still be lower.", "A non-collinear magnetic order, of which none was calculated, is likely to be lower.", "In its magnetic order, a distortion strains the crystal by up to 0.4% and shifts atoms by up to 0.03 Å, which is averaged out in the structure that is given."]}, "run_times": {"this_property": ["HSE06 single point with band energies (36 atoms, 12 k-points, bands at 8 k-points, spin-polarised): 2.5 min on 32 vCPUs (AMD EPYC)."]}}